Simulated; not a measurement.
{"formula": "Rb3Ca4F12", "space_group": "Im-3", "property": "relaxed structure and formation energy", "method": {"name": "r²SCAN", "program": "dft", "known_error": "On oxides and halides in our tests, it missed measured formation enthalpies by 0.07 eV per atom and volumes by 1% on average. Its competing phases and elements may have used any of our builds. Put on one zero, their energies agreed within 0.13 meV per atom in nine of ten, but about one magnetic run in fifty ended in another state."}, "notes": ["A learned potential took the relaxation's first steps, and DFT finished it. No distortion of lower symmetry was looked for, except any that an order of spins or orbitals brings, so the crystal may be unstable against one.", "The hull is built from a list of measured and predicted phases of these elements, in the same method. Most of those were relaxed by a learned potential and then loosely by DFT, which in a few left the potential's cell as it was.", "The states at the Fermi level are averaged over about 0.1 eV.", "The formation energy is relative to bcc Rb, fcc Ca and F₂ molecules.", "Our list of phases has no other structure of this formula, so none was compared.", "r²SCAN can give a metal moments that are too large, or that the real one lacks, and can choose the wrong order."], "caution": "Some of these results are doubtful; see the notes after them.", "structure": {"cell": {"a": 8.918}, "sites": [["Rb", "6b", 0, 0.5, 0.5], ["Ca", "8c", 0.25, 0.25, 0.25], ["F", "24g", 0, 0.2514, 0.2711]], "relaxed_in": "r²SCAN", "before_relaxation": {"source": "a calculated one from the Alexandria database", "space_group": "Im-3", "cell": {"a": 9.036}, "sites": [["Rb", "6b", 0, 0.5, 0.5], ["Ca", "8c", 0.25, 0.25, 0.25], ["F", "24g", 0, 0.2485, 0.2721]]}}, "values": {"formation_energy_eV_per_atom": -3.544, "energy_above_hull_meV_per_atom": 76, "cohesive_energy_eV_per_atom": 4.66, "band_gap_eV": 0.0, "states_at_fermi_level_per_eV_per_atom": 0.78, "unenhanced_sommerfeld_coefficient_mJ_per_K2_per_mol_of_atoms": 1.83, "density_g_per_cm3": 3.02, "volume_Å3_per_atom": 18.67, "magnetic_order": "ferromagnetic", "kind_of_order_is_decided_in_this_method": false, "net_moment_μB_per_formula_unit": 1.0, "dimensions_of_bonding": 3, "is_polar": false, "nearest_neighbours_Å": {"Ca–F": 2.24, "Rb–F": 3.01}, "neighbours": {"Rb": "12 F (4 at 3.01, 4 at 3.03 and 4 at 3.28 Å) [RbF₁₂ cuboctahedron]", "Ca": "6 F at 2.24 Å [CaF₆ octahedron, angles 85 to 95°]", "F": "2 Ca at 2.24 Å (170° apart) and 3 Rb (1 at 3.01, 1 at 3.03 and 1 at 3.28 Å)"}, "shortest_distances_of_other_pairs_Å": {"Rb–Ca": 3.86}, "lowest_mixture_of_other_formulas": [{"formula": "RbCaF3", "space_group": "Pm-3m", "share_of_atoms": 0.526, "formation_energy_eV_per_atom": -3.72, "structure_is_from": "the Materials Project"}, {"formula": "CaF2", "space_group": "Fm-3m", "share_of_atoms": 0.316, "formation_energy_eV_per_atom": -4.245, "structure_is_from": "the Materials Project"}, {"formula": "RbF2", "space_group": "I4/mmm", "share_of_atoms": 0.158, "formation_energy_eV_per_atom": -2.038, "structure_is_from": "Alexandria"}], "energy_above_that_mixture_meV_per_atom": 76}, "notes_on_the_results": {"notes": ["Through its 6 F, Ca shares corners with 6 Ca (Ca–F–Ca 170°). That count leaves out Rb.", "The magnetic order is undecided, since the lowest states are too close to rank with confidence.", "The crystal's carriers and moments are those of holes in its anions' p bands. A functional without exact exchange spreads such holes too far, and so can a hybrid on the same symmetric structure. A real crystal would probably trap them, on single anions or in bonds between two, and not be a magnetic metal."]}, "run_times": {"relaxation_and_ground_state": ["The learned potential PET-MAD, first guess at the structure, which DFT may not use (19 atoms): 12 s on 4 vCPUs (AMD EPYC).", "r²SCAN single point, 5 runs (19 atoms): from 10 s (5×5×5 k-mesh, light settings) to 35 s (108 k-points, spin-polarised, light settings) on 4 vCPUs (Intel Xeon), summing to 1.9 min.", "r²SCAN single point, 6 runs (spin-polarised, light settings): from 15 s to 43 s (both of those: 19 atoms, 5×5×5 k-mesh) on 16 vCPUs (Intel Xeon), summing to 2.7 min.", "r²SCAN relaxation, 4 runs (19 atoms): from 10 s (256 k-points, 2 steps) to 22 s (5×5×5 k-mesh, spin-polarised, 6 steps) on 16 vCPUs (Intel Xeon), summing to 67 s.", "r²SCAN single point with band energies, 2 runs (19 atoms, 256 k-points, spin-polarised): 18 s (bands at 59 k-points) and 30 s (bands at 14 k-points) on 16 vCPUs.", "Together these used 82 vCPU-minutes."]}}